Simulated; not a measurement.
{"material": "RhAs on InAs(001)", "family": "metallic compounds on III–V and II–VI semiconductors", "design": {"semiconductor": "InAs", "face": "(001)", "contact": "RhAs"}, "name": "RhAs on InAs(001)", "semiconductor": "InAs", "semiconductor_face": "(001)", "contact": "RhAs", "contact_structure": "relaxed from COD 9017395", "contact_space_group": "Pnma", "spin": "none, so any magnetic order is left out", "terminating_element": null, "segregated_element": null, "method": "Periodic cells of alternating semiconductor and contact, each with two interfaces and its own orientation of the contact, which takes the strain. The learned potential PET-MAD chose each cell's endings and arrangement. Our DFT code then relaxed all but the semiconductor's middle in r²SCAN (PAW, 480 eV). A barrier joins r²SCAN's Fermi level to the bulk's HSE06 band edges through the electrostatic potential in that middle, with spin–orbit coupling in the valence edge. It and the interface energy are means of the cell's two interfaces. The interface energy is against the bulk semiconductor and the strained contact, whose strain energy is the learned potential's, at the chemical potentials given, which are in the middle of any range that is left free, and against the pure element for any added atoms. That with no reservoir has each cell at the potentials that favour it least, of those that the two crystals allow. A relaxation has settled once its forces are under 0.12 eV/Å and the next step promises under 0.03 eV, or once they are under 0.35 eV/Å and two steps have gained under 0.03 eV.", "check_against_measurements": {"summary": "This method failed its comparison with measurements on such contacts. Against 47 published barriers of cleanly laid contacts on III–V crystals, nearly all pure metals and two on an antimony-covered face, it was 0.30 eV off (root mean square), and 0.19 eV too low on average. The difference between two contacts on one crystal was 0.22 eV off, which is worse than the 0.17 eV of predicting none, though the difference between two semiconductors under one metal did beat that. These compounds, the ordered alloys and interface energies are unchecked. So these values are this method's, and aren't known to be a real contact's.", "properties": {}}, "notes": ["arsenic's chemical potential is against its layers as r²SCAN relaxed them, which lie much further apart than in grey arsenic", "every interface is clean and at 0 K; the search lets the outer 3 to 4 Å of each crystal mix, which for a reactive metal can take up most or all of the contact, as that may be only 11 Å thick", "the search is short and can miss the lowest arrangement, and the barriers have no image lowering or band bending", "the k-mesh is shifted to leave out the zone's centre, so states at a band's very edge aren't sampled; a negative barrier means that the Fermi level lies in the band, and its size is rough", "VASP supplied the band edges' small steps from the k-mesh to the true extrema, and the spin–orbit shift"], "caution": "Some of these results are doubtful; see the notes after them.", "electron_barrier_eV": -0.23, "hole_barrier_eV": 0.48, "hse06_band_gap_eV": 0.25, "interface_energy_J_per_m2": 0.84, "interface_energy_with_no_reservoir_J_per_m2": 0.93, "values_are": "means over the cells", "cells_without_a_result": 0, "barrier_standard_error_eV": 0.08, "barrier_standard_error_is": "from the 0.14 eV by which such a contact's cells usually scatter", "chemical_potentials_against_the_elements_eV": {"In": -0.39, "As": -0.39, "Rh": -0.65}, "cells": [{"contact_face": "(100)", "contact_strains_percent": [1.5, 0.3], "area_angstrom2": 111.9, "formula": "As102In48Rh50", "electron_barrier_eV": -0.15, "hole_barrier_eV": 0.4, "interface_energy_J_per_m2": 0.82, "k_mesh": [4, 2, 1], "largest_force_eV_per_angstrom": 0.063, "relaxation_settled": true, "thickest_mixed_layer_angstrom": 0.0, "contact_atoms": 110, "contact_atoms_over_3.6_angstrom_from_the_semiconductors": 94, "structure_from_the_learned_potential": {"lattice_angstrom": [[4.319, 4.319, 0.0], [-12.957, 12.957, 0.0], [3.858, -4.782, 40.101]], "species": ["As", "As", "As", "As", "As", "Rh", "Rh", "Rh", "Rh", "Rh", "Rh", "Rh", "Rh", "Rh", "Rh", "As", "As", "As", "As", "As", "As", "As", "As", "As", "As", "In", "In", "In", "In", "In", "In", "As", "As", "As", "As", "As", "As", "In", "In", "In", "In", "In", "In", "As", "As", "As", "As", "As", "As", "In", "In", "In", "In", "In", "In", "As", "As", "As", "As", "As", "As", "In", "In", "In", "In", "In", "In", "As", "As", "As", "As", "As", "As", "In", "In", "In", "In", "In", "In", "As", "As", "As", "As", "As", "As", "In", "In", "In", "In", "In", "In", "As", "As", "As", "As", "As", "As", "In", "In", "In", "In", "In", "In", "As", "As", "As", "As", "As", "As", "In", "In", "In", "In", "In", "In", "As", "As", "As", "As", "As", "As", "As", "As", "As", "As", "Rh", "Rh", "Rh", "Rh", "Rh", "Rh", "Rh", "Rh", "Rh", "Rh", "As", "As", "As", "As", "As", "As", "As", "As", "As", "As", "Rh", "Rh", "Rh", "Rh", "Rh", "Rh", "Rh", "Rh", "Rh", "Rh", "As", "As", "As", "As", "As", "As", "As", "As", "As", "As", "Rh", "Rh", "Rh", "Rh", "Rh", "Rh", "Rh", "Rh", "Rh", "Rh", "As", "As", "As", "As", "As", "As", "As", "As", "As", "As", "Rh", "Rh", "Rh", "Rh", "Rh", "Rh", "Rh", "Rh", "Rh", "Rh", "As", "As", "As", "As", "As"], "cartesian_positions_angstrom": [[-8.05, 13.574, -16.31], [-0.268, 5.762, -16.269], [-2.88, 8.388, -16.281], [-5.481, 10.946, -16.289], [2.3, 3.17, -16.31], [0.636, 1.536, -15.293], [-4.513, 6.745, -15.22], [-7.122, 9.282, -15.215], [1.989, 5.404, -15.202], [-3.257, 10.65, -15.206], [-1.911, 4.118, -15.154], [-9.682, 11.946, -15.161], [-5.798, 13.188, -15.149], [-8.414, 15.807, -15.149], [-0.657, 7.983, -15.049], [-7.451, 11.5, -14.094], [-4.918, 8.932, -14.063], [-10.131, 14.198, -14.078], [0.316, 3.687, -14.05], [-2.332, 6.33, -14.053], [-1.516, 9.86, -13.665], [-6.642, 14.958, -13.658], [1.204, 7.106, -13.6], [3.753, 4.694, -13.592], [-4.041, 12.39, -13.563], [1.67, 2.188, -11.679], [-7.33, 10.869, -11.409], [-2.77, 6.465, -11.376], [-1.657, 2.18, -11.352], [-5.667, 6.404, -11.12], [-10.228, 10.771, -11.112], [-6.475, 8.687, -10.044], [2.16, 4.266, -10.004], [-10.846, 13.06, -9.974], [-2.093, 4.346, -9.902], [-2.129, 8.558, -9.86], [-6.499, 12.879, -9.869], [-8.592, 8.576, -8.412], [-4.343, 8.692, -8.415], [-8.656, 17.245, -8.42], [-8.686, 13.016, -8.381], [0.059, 4.334, -8.388], [-4.264, 4.249, -8.355], [-8.644, 10.79, -6.912], [-8.642, 15.14, -6.848], [-4.325, 6.484, -6.906], [-4.313, 10.792, -6.845], [-0.001, 2.146, -6.894], [0.016, 6.444, -6.832], [-2.16, 10.797, -5.344], [-6.478, 10.797, -5.344], [2.16, 6.478, -5.344], [-2.16, 6.478, -5.344], [-10.797, 10.797, -5.344], [2.16, 2.16, -5.344], [-6.478, 8.638, -3.818], [-6.478, 12.957, -3.818], [-2.16, 4.319, -3.818], [-2.16, 8.638, -3.818], [-10.797, 12.957, -3.818], [2.16, 4.319, -3.818], [0.0, 8.638, -2.29], [-4.319, 8.638, -2.29], [-8.638, 17.276, -2.29], [0.0, 4.319, -2.29], [-4.319, 12.957, -2.29], [-8.638, 12.957, -2.29], [-4.319, 6.478, -0.764], [-4.319, 10.797, -0.764], [0.0, 2.16, -0.764], [0.0, 6.478, -0.764], [-8.638, 10.797, -0.764], [-8.638, 15.116, -0.764], [2.16, 6.478, 0.764], [-2.16, 6.478, 0.764], [-10.797, 10.797, 0.764], [2.16, 2.16, 0.764], [-2.16, 10.797, 0.764], [-6.478, 10.797, 0.764], [-2.16, 4.319, 2.29], [-2.16, 8.638, 2.29], [-10.797, 12.957, 2.29], [2.16, 4.319, 2.29], [-6.478, 8.638, 2.29], [-6.478, 12.957, 2.29], [-8.638, 17.276, 3.818], [0.0, 4.319, 3.818], [-4.319, 12.957, 3.818], [-8.638, 12.957, 3.818], [0.0, 8.638, 3.818], [-4.319, 8.638, 3.818], [0.0, 2.16, 5.344], [0.0, 6.478, 5.344], [-8.638, 10.797, 5.344], [-8.638, 15.116, 5.344], [-4.319, 6.478, 5.344], [-4.319, 10.797, 5.344], [-10.76, 10.756, 6.878], [2.124, 2.211, 6.863], [-2.124, 10.751, 6.85], [-6.517, 10.824, 6.878], [2.182, 6.499, 6.877], [-2.182, 6.419, 6.858], [-10.728, 12.978, 8.343], [-6.414, 8.622, 8.343], [-2.211, 8.571, 8.379], [2.045, 4.375, 8.442], [-2.106, 4.318, 8.476], [-6.545, 12.958, 8.508], [-8.625, 16.717, 9.584], [-4.264, 12.158, 9.595], [-0.033, 8.158, 9.811], [-4.322, 9.262, 9.858], [-8.719, 13.819, 9.876], [-0.031, 4.837, 10.158], [-10.24, 10.512, 12.038], [-2.545, 2.718, 12.069], [-4.957, 5.267, 12.078], [-12.807, 13.119, 12.135], [-7.706, 7.988, 12.145], [-1.539, 6.154, 12.528], [0.912, 3.646, 12.552], [-4.178, 8.802, 12.534], [-6.78, 11.384, 12.542], [-9.349, 13.925, 12.568], [-5.831, 7.125, 13.518], [-0.7, 1.931, 13.619], [-11.037, 12.272, 13.62], [3.164, 3.197, 13.636], [-1.968, 8.379, 13.631], [-3.252, 4.483, 13.673], [-8.5, 9.728, 13.679], [-7.134, 13.593, 13.69], [-4.594, 10.985, 13.7], [0.611, 5.835, 13.771], [-8.794, 11.952, 14.766], [-1.017, 4.171, 14.79], [-6.237, 9.35, 14.762], [-3.61, 6.738, 14.752], [1.536, 1.565, 14.789], [2.417, 5.01, 15.395], [-0.19, 7.607, 15.41], [-2.751, 10.203, 15.343], [-5.379, 12.784, 15.402], [-7.967, 15.386, 15.37], [0.186, 5.372, 16.553], [-2.422, 7.985, 16.476], [-4.989, 10.546, 16.502], [-7.604, 13.166, 16.515], [2.769, 2.792, 16.49], [-0.236, 2.363, 16.479], [-2.834, 4.965, 16.494], [-5.42, 7.539, 16.424], [-8.01, 10.139, 16.492], [-10.615, 12.742, 16.473], [-2.463, 2.733, 17.594], [-5.056, 5.334, 17.577], [-7.639, 7.91, 17.568], [-10.241, 10.515, 17.58], [0.13, 0.144, 17.591], [0.997, 3.596, 18.197], [-1.594, 6.196, 18.19], [-4.189, 8.776, 18.163], [-6.773, 11.377, 18.178], [-9.373, 13.969, 18.186], [0.635, 5.826, 19.313], [-1.959, 8.419, 19.286], [-4.546, 11.007, 19.289], [-7.139, 13.601, 19.296], [3.225, 3.234, 19.307], [-0.676, 1.921, 19.29], [-3.271, 4.514, 19.282], [-5.862, 7.108, 19.269], [-8.455, 9.698, 19.266], [-11.046, 12.291, 19.292], [-1.046, 4.146, 20.4], [-3.639, 6.748, 20.392], [-6.222, 9.334, 20.381], [-8.823, 11.927, 20.39], [1.555, 1.562, 20.415], [2.422, 5.011, 21.01], [-0.184, 7.612, 20.996], [-2.769, 10.199, 20.986], [-5.36, 12.793, 20.983], [-7.959, 15.386, 21.001], [0.194, 5.388, 22.086], [-2.409, 7.993, 22.103], [-4.988, 10.571, 22.099], [-7.59, 13.171, 22.083], [2.794, 2.798, 22.151], [-0.208, 2.361, 22.077], [-2.827, 4.977, 22.061], [-5.41, 7.561, 22.086], [-7.991, 10.144, 22.026], [-10.604, 12.753, 22.101], [-2.453, 2.75, 23.173], [-5.054, 5.338, 23.204], [-7.636, 7.912, 23.179], [-10.233, 10.519, 23.166], [0.127, 0.123, 23.234]]}, "structure_relaxed_in_r2scan": {"lattice_angstrom": [[4.319, 4.319, 0.0], [-12.957, 12.957, 0.0], [3.875, -4.769, 40.081]], "species": ["As", "As", "As", "As", "As", "Rh", "Rh", "Rh", "Rh", "Rh", "Rh", "Rh", "Rh", "Rh", "Rh", "As", "As", "As", "As", "As", "As", "As", "As", "As", "As", "In", "In", "In", "In", "In", "In", "As", "As", "As", "As", "As", "As", "In", "In", "In", "In", "In", "In", "As", "As", "As", "As", "As", "As", "In", "In", "In", "In", "In", "In", "As", "As", "As", "As", "As", "As", "In", "In", "In", "In", "In", "In", "As", "As", "As", "As", "As", "As", "In", "In", "In", "In", "In", "In", "As", "As", "As", "As", "As", "As", "In", "In", "In", "In", "In", "In", "As", "As", "As", "As", "As", "As", "In", "In", "In", "In", "In", "In", "As", "As", "As", "As", "As", "As", "In", "In", "In", "In", "In", "In", "As", "As", "As", "As", "As", "As", "As", "As", "As", "As", "Rh", "Rh", "Rh", "Rh", "Rh", "Rh", "Rh", "Rh", "Rh", "Rh", "As", "As", "As", "As", "As", "As", "As", "As", "As", "As", "Rh", "Rh", "Rh", "Rh", "Rh", "Rh", "Rh", "Rh", "Rh", "Rh", "As", "As", "As", "As", "As", "As", "As", "As", "As", "As", "Rh", "Rh", "Rh", "Rh", "Rh", "Rh", "Rh", "Rh", "Rh", "Rh", "As", "As", "As", "As", "As", "As", "As", "As", "As", "As", "Rh", "Rh", "Rh", "Rh", "Rh", "Rh", "Rh", "Rh", "Rh", "Rh", "As", "As", "As", "As", "As"], "cartesian_positions_angstrom": [[-8.064, 13.549, -16.276], [-0.299, 5.761, -16.223], [-2.905, 8.376, -16.243], [-5.504, 10.931, -16.253], [2.273, 3.154, -16.253], [0.596, 1.489, -15.251], [-4.554, 6.694, -15.23], [-7.15, 9.255, -15.223], [1.949, 5.41, -15.216], [-3.267, 10.637, -15.246], [-1.97, 4.102, -15.166], [-9.73, 11.9, -15.185], [-5.82, 13.175, -15.147], [-8.434, 15.759, -15.18], [-0.69, 7.986, -15.057], [-7.49, 11.478, -14.098], [-4.931, 8.915, -14.078], [-10.166, 14.176, -14.039], [0.286, 3.671, -14.061], [-2.368, 6.322, -14.056], [-1.576, 9.848, -13.662], [-6.682, 14.933, -13.659], [1.194, 7.092, -13.571], [3.664, 4.595, -13.616], [-4.056, 12.346, -13.59], [1.568, 2.257, -11.63], [-7.38, 10.866, -11.381], [-2.814, 6.478, -11.339], [-1.531, 2.184, -11.353], [-5.672, 6.437, -11.13], [-10.246, 10.784, -11.112], [-6.46, 8.71, -10.032], [2.174, 4.311, -9.983], [-10.834, 13.084, -9.981], [-2.087, 4.346, -9.92], [-2.101, 8.578, -9.874], [-6.496, 12.876, -9.881], [-8.592, 8.58, -8.425], [-4.314, 8.7, -8.421], [-8.646, 17.255, -8.418], [-8.675, 13.022, -8.388], [0.064, 4.362, -8.393], [-4.251, 4.258, -8.366], [-8.646, 10.791, -6.91], [-8.638, 15.142, -6.846], [-4.32, 6.492, -6.904], [-4.311, 10.8, -6.845], [0.001, 2.164, -6.892], [0.014, 6.465, -6.825], [-2.16, 10.797, -5.344], [-6.478, 10.797, -5.344], [2.16, 6.478, -5.344], [-2.16, 6.478, -5.344], [-10.797, 10.797, -5.344], [2.16, 2.16, -5.344], [-6.478, 8.638, -3.818], [-6.478, 12.957, -3.818], [-2.16, 4.319, -3.818], [-2.16, 8.638, -3.818], [-10.797, 12.957, -3.818], [2.16, 4.319, -3.818], [0.0, 8.638, -2.29], [-4.319, 8.638, -2.29], [-8.638, 17.276, -2.29], [0.0, 4.319, -2.29], [-4.319, 12.957, -2.29], [-8.638, 12.957, -2.29], [-4.319, 6.478, -0.764], [-4.319, 10.797, -0.764], [0.0, 2.16, -0.764], [0.0, 6.478, -0.764], [-8.638, 10.797, -0.764], [-8.638, 15.116, -0.764], [2.16, 6.478, 0.764], [-2.16, 6.478, 0.764], [-10.797, 10.797, 0.764], [2.16, 2.16, 0.764], [-2.16, 10.797, 0.764], [-6.478, 10.797, 0.764], [-2.16, 4.319, 2.29], [-2.16, 8.638, 2.29], [-10.797, 12.957, 2.29], [2.16, 4.319, 2.29], [-6.478, 8.638, 2.29], [-6.478, 12.957, 2.29], [-8.638, 17.276, 3.818], [0.0, 4.319, 3.818], [-4.319, 12.957, 3.818], [-8.638, 12.957, 3.818], [0.0, 8.638, 3.818], [-4.319, 8.638, 3.818], [0.0, 2.16, 5.344], [0.0, 6.478, 5.344], [-8.638, 10.797, 5.344], [-8.638, 15.116, 5.344], [-4.319, 6.478, 5.344], [-4.319, 10.797, 5.344], [-10.758, 10.753, 6.889], [2.12, 2.195, 6.874], [-2.12, 10.733, 6.862], [-6.518, 10.795, 6.887], [2.183, 6.487, 6.885], [-2.189, 6.417, 6.87], [-10.72, 12.969, 8.36], [-6.426, 8.591, 8.358], [-2.192, 8.565, 8.406], [2.031, 4.358, 8.457], [-2.149, 4.302, 8.457], [-6.556, 12.941, 8.501], [-8.63, 16.729, 9.592], [-4.288, 12.163, 9.611], [-0.022, 8.016, 9.829], [-4.325, 9.298, 9.824], [-8.71, 13.856, 9.86], [-0.101, 4.913, 10.108], [-10.197, 10.522, 12.074], [-2.446, 2.806, 12.1], [-4.942, 5.275, 12.056], [-12.783, 13.151, 12.142], [-7.699, 8.045, 12.147], [-1.523, 6.181, 12.544], [0.931, 3.678, 12.521], [-4.172, 8.837, 12.539], [-6.767, 11.397, 12.562], [-9.329, 13.957, 12.579], [-5.838, 7.159, 13.541], [-0.654, 1.946, 13.663], [-11.027, 12.287, 13.63], [3.206, 3.241, 13.667], [-1.953, 8.438, 13.649], [-3.262, 4.519, 13.701], [-8.49, 9.733, 13.732], [-7.107, 13.617, 13.707], [-4.546, 11.023, 13.714], [0.66, 5.872, 13.734], [-8.783, 11.971, 14.737], [-1.006, 4.193, 14.735], [-6.228, 9.372, 14.727], [-3.613, 6.766, 14.706], [1.556, 1.573, 14.758], [2.419, 5.024, 15.401], [-0.19, 7.619, 15.418], [-2.753, 10.214, 15.361], [-5.378, 12.795, 15.441], [-7.959, 15.396, 15.391], [0.174, 5.364, 16.506], [-2.446, 7.975, 16.447], [-5.007, 10.538, 16.476], [-7.616, 13.149, 16.504], [2.759, 2.778, 16.46], [-0.236, 2.385, 16.493], [-2.826, 4.97, 16.512], [-5.42, 7.553, 16.42], [-8.016, 10.151, 16.519], [-10.603, 12.757, 16.482], [-2.446, 2.753, 17.588], [-5.044, 5.358, 17.563], [-7.62, 7.924, 17.569], [-10.234, 10.542, 17.589], [0.146, 0.166, 17.58], [1.013, 3.613, 18.176], [-1.587, 6.218, 18.168], [-4.184, 8.784, 18.151], [-6.766, 11.386, 18.179], [-9.374, 13.99, 18.179], [0.649, 5.854, 19.276], [-1.935, 8.455, 19.244], [-4.528, 11.031, 19.25], [-7.128, 13.62, 19.266], [3.253, 3.272, 19.274], [-0.695, 1.906, 19.316], [-3.284, 4.506, 19.3], [-5.893, 7.082, 19.292], [-8.476, 9.687, 19.29], [-11.076, 12.271, 19.322], [-1.05, 4.144, 20.386], [-3.654, 6.752, 20.386], [-6.234, 9.323, 20.389], [-8.839, 11.922, 20.397], [1.552, 1.563, 20.414], [2.412, 4.998, 20.996], [-0.205, 7.612, 20.976], [-2.786, 10.189, 20.985], [-5.374, 12.782, 20.977], [-7.979, 15.38, 21.003], [0.186, 5.394, 22.048], [-2.42, 7.981, 22.083], [-5.006, 10.571, 22.072], [-7.591, 13.161, 22.054], [2.784, 2.799, 22.145], [-0.2, 2.386, 22.09], [-2.81, 4.994, 22.062], [-5.398, 7.575, 22.104], [-7.984, 10.161, 22.058], [-10.594, 12.782, 22.117], [-2.457, 2.756, 23.125], [-5.056, 5.337, 23.174], [-7.643, 7.917, 23.162], [-10.238, 10.525, 23.147], [0.125, 0.132, 23.204]]}}, {"contact_face": "(100)", "contact_strains_percent": [3.8, -2.0], "area_angstrom2": 111.9, "formula": "As97In55Rh40", "electron_barrier_eV": -0.33, "hole_barrier_eV": 0.58, "interface_energy_J_per_m2": 0.82, "k_mesh": [4, 2, 1], "largest_force_eV_per_angstrom": 0.109, "relaxation_settled": true, "thickest_mixed_layer_angstrom": 0.0, "contact_atoms": 89, "contact_atoms_over_3.6_angstrom_from_the_semiconductors": 65, "structure_from_the_learned_potential": {"lattice_angstrom": [[4.319, 8.638, 0.0], [-8.638, 8.638, 0.0], [3.801, -0.774, 40.376]], "species": ["As", "As", "As", "As", "As", "Rh", "Rh", "Rh", "Rh", "Rh", "Rh", "Rh", "Rh", "Rh", "Rh", "As", "As", "As", "As", "As", "As", "As", "As", "As", "As", "In", "In", "In", "In", "In", "In", "As", "As", "As", "As", "As", "As", "In", "In", "In", "In", "In", "In", "As", "As", "As", "As", "As", "As", "In", "In", "In", "In", "In", "In", "As", "As", "As", "As", "As", "As", "In", "In", "In", "In", "In", "In", "As", "As", "As", "As", "As", "As", "In", "In", "In", "In", "In", "In", "As", "As", "As", "As", "As", "As", "In", "In", "In", "In", "In", "In", "As", "As", "As", "As", "As", "As", "In", "In", "In", "In", "In", "In", "As", "As", "As", "As", "As", "As", "In", "In", "In", "In", "In", "In", "As", "As", "As", "As", "As", "As", "In", "In", "In", "In", "In", "In", "As", "As", "As", "As", "As", "In", "As", "As", "As", "As", "Rh", "Rh", "Rh", "Rh", "Rh", "Rh", "Rh", "Rh", "Rh", "Rh", "As", "As", "As", "As", "As", "As", "As", "As", "As", "As", "Rh", "Rh", "Rh", "Rh", "Rh", "Rh", "Rh", "Rh", "Rh", "Rh", "As", "As", "As", "As", "As", "As", "As", "As", "As", "As", "Rh", "Rh", "Rh", "Rh", "Rh", "Rh", "Rh", "Rh", "Rh", "Rh", "As", "As", "As", "As", "As"], "cartesian_positions_angstrom": [[-0.729, 9.463, -16.296], [-6.835, 7.709, -16.334], [-1.596, 12.955, -16.285], [0.097, 5.962, -16.281], [0.973, 2.472, -16.26], [-1.28, 1.853, -15.22], [-2.166, 5.287, -15.234], [-4.732, 15.661, -15.178], [-5.844, 9.688, -15.17], [-4.988, 6.496, -15.162], [-2.978, 8.798, -15.173], [1.846, 4.554, -15.107], [0.175, 11.593, -15.092], [1.013, 8.09, -15.061], [-3.82, 12.37, -15.032], [-2.128, 10.876, -14.073], [-8.186, 9.101, -14.07], [-1.309, 7.336, -14.06], [-2.93, 14.433, -14.025], [-0.458, 3.915, -14.041], [2.156, 6.481, -13.64], [-5.639, 11.604, -13.621], [1.345, 10.072, -13.565], [-3.872, 4.973, -13.565], [-4.625, 8.304, -13.5], [-2.267, 6.45, -11.627], [-2.195, 10.774, -11.422], [-7.141, 10.823, -11.421], [-1.467, 2.145, -11.389], [-2.996, 15.065, -11.357], [2.786, 6.461, -11.08], [-6.496, 8.615, -10.033], [-2.114, 4.343, -9.997], [-2.188, 8.584, -9.988], [-2.154, 12.943, -9.962], [2.202, 8.69, -9.85], [-6.505, 12.895, -9.84], [-4.364, 8.607, -8.45], [-4.279, 4.32, -8.447], [-0.014, 8.669, -8.412], [-4.304, 12.865, -8.356], [-8.576, 8.641, -8.343], [-0.025, 4.385, -8.348], [0.004, 2.187, -6.867], [-0.01, 6.536, -6.86], [-0.002, 10.823, -6.894], [-4.32, 6.465, -6.906], [-4.318, 10.718, -6.865], [-4.305, 15.076, -6.882], [-6.478, 6.478, -5.344], [-6.478, 10.797, -5.344], [2.16, 6.478, -5.344], [-2.16, 2.16, -5.344], [-2.16, 6.478, -5.344], [-2.16, 10.797, -5.344], [-6.478, 8.638, -3.818], [-6.478, 12.957, -3.818], [2.16, 8.638, -3.818], [-2.16, 4.319, -3.818], [-2.16, 8.638, -3.818], [-2.16, 12.957, -3.818], [0.0, 12.957, -2.29], [-4.319, 8.638, -2.29], [-4.319, 12.957, -2.29], [-4.319, 17.276, -2.29], [0.0, 4.319, -2.29], [0.0, 8.638, -2.29], [-4.319, 6.478, -0.764], [-4.319, 10.797, -0.764], [-4.319, 15.116, -0.764], [0.0, 2.16, -0.764], [0.0, 6.478, -0.764], [0.0, 10.797, -0.764], [-2.16, 2.16, 0.764], [-2.16, 6.478, 0.764], [-2.16, 10.797, 0.764], [-2.16, 15.116, 0.764], [-6.478, 10.797, 0.764], [2.16, 6.478, 0.764], [-2.16, 4.319, 2.29], [-2.16, 8.638, 2.29], [-2.16, 12.957, 2.29], [-6.478, 8.638, 2.29], [-6.478, 12.957, 2.29], [2.16, 8.638, 2.29], [-4.319, 17.276, 3.818], [0.0, 4.319, 3.818], [0.0, 8.638, 3.818], [0.0, 12.957, 3.818], [-4.319, 8.638, 3.818], [-4.319, 12.957, 3.818], [0.0, 2.16, 5.344], [0.0, 6.478, 5.344], [0.0, 10.797, 5.344], [-4.319, 6.478, 5.344], [-4.319, 10.797, 5.344], [-4.319, 15.116, 5.344], [-2.162, 15.1, 6.866], [-6.474, 10.816, 6.858], [2.164, 6.486, 6.873], [2.153, 10.804, 6.873], [-2.166, 6.478, 6.855], [-2.159, 10.811, 6.87], [-6.434, 8.644, 8.355], [-2.204, 8.632, 8.369], [2.166, 8.646, 8.401], [-2.2, 4.336, 8.411], [-6.467, 12.958, 8.422], [-2.154, 12.956, 8.435], [-0.045, 8.636, 9.851], [-8.578, 8.675, 9.85], [-0.026, 4.35, 9.889], [-4.328, 8.606, 9.937], [-4.313, 12.898, 9.964], [-4.328, 4.393, 9.993], [-4.225, 15.13, 11.385], [-0.081, 10.799, 11.408], [0.004, 2.207, 11.426], [-0.041, 6.483, 11.439], [-4.294, 10.727, 11.542], [-4.308, 6.531, 11.608], [2.111, 10.023, 12.597], [2.208, 7.165, 12.613], [-6.51, 10.378, 12.952], [-2.084, 7.251, 12.973], [-2.109, 10.225, 13.032], [-6.534, 6.948, 13.064], [-3.517, 4.969, 15.103], [-4.324, 8.418, 15.182], [-5.348, 11.759, 15.193], [2.482, 6.582, 15.206], [1.648, 10.107, 15.23], [-7.731, 9.171, 15.324], [-2.568, 14.484, 15.578], [-0.098, 3.983, 15.601], [-1.013, 7.446, 15.633], [-1.815, 10.946, 15.636], [-3.512, 12.408, 16.632], [0.471, 11.687, 16.673], [1.34, 8.147, 16.679], [-4.624, 6.483, 16.726], [-1.837, 5.356, 16.774], [2.181, 4.673, 16.718], [-4.4, 15.698, 16.755], [-2.635, 8.873, 16.826], [-0.972, 1.963, 16.813], [-5.419, 9.92, 16.842], [-7.345, 11.196, 17.795], [-6.471, 7.839, 17.833], [0.414, 6.044, 17.851], [-0.408, 9.535, 17.885], [-1.262, 13.034, 17.869], [-3.782, 10.444, 18.498], [-4.722, 13.846, 18.442], [3.054, 8.641, 18.43], [-2.128, 3.474, 18.442], [-2.972, 6.947, 18.488], [-2.939, 12.527, 19.548], [-3.827, 15.932, 19.572], [-0.367, 2.109, 19.599], [-1.221, 5.575, 19.598], [-2.052, 9.046, 19.624], [-0.099, 11.455, 19.565], [-5.283, 6.303, 19.564], [-6.139, 9.727, 19.614], [1.641, 4.523, 19.556], [0.784, 7.99, 19.554], [-3.539, 4.896, 20.686], [-4.386, 8.368, 20.689], [-5.252, 11.802, 20.697], [2.529, 6.617, 20.672], [1.666, 10.086, 20.677], [-1.789, 10.953, 21.269], [-2.667, 14.398, 21.272], [-7.858, 9.209, 21.263], [-0.064, 4.032, 21.252], [-0.918, 7.492, 21.274], [-3.536, 12.311, 22.39], [-4.414, 15.766, 22.412], [-0.965, 1.958, 22.414], [-1.834, 5.392, 22.384], [-2.688, 8.861, 22.386], [0.504, 11.615, 22.419], [-4.711, 6.422, 22.362], [-5.533, 9.892, 22.371], [2.248, 4.721, 22.343], [1.394, 8.193, 22.364], [-1.271, 12.962, 23.5], [-6.471, 7.788, 23.499], [-7.318, 11.252, 23.477], [0.494, 6.107, 23.464], [-0.37, 9.538, 23.502]]}, "structure_relaxed_in_r2scan": {"lattice_angstrom": [[4.319, 8.638, 0.0], [-8.638, 8.638, 0.0], [3.769, -0.77, 40.379]], "species": ["As", "As", "As", "As", "As", "Rh", "Rh", "Rh", "Rh", "Rh", "Rh", "Rh", "Rh", "Rh", "Rh", "As", "As", "As", "As", "As", "As", "As", "As", "As", "As", "In", "In", "In", "In", "In", "In", "As", "As", "As", "As", "As", "As", "In", "In", "In", "In", "In", "In", "As", "As", "As", "As", "As", "As", "In", "In", "In", "In", "In", "In", "As", "As", "As", "As", "As", "As", "In", "In", "In", "In", "In", "In", "As", "As", "As", "As", "As", "As", "In", "In", "In", "In", "In", "In", "As", "As", "As", "As", "As", "As", "In", "In", "In", "In", "In", "In", "As", "As", "As", "As", "As", "As", "In", "In", "In", "In", "In", "In", "As", "As", "As", "As", "As", "As", "In", "In", "In", "In", "In", "In", "As", "As", "As", "As", "As", "As", "In", "In", "In", "In", "In", "In", "As", "As", "As", "As", "As", "In", "As", "As", "As", "As", "Rh", "Rh", "Rh", "Rh", "Rh", "Rh", "Rh", "Rh", "Rh", "Rh", "As", "As", "As", "As", "As", "As", "As", "As", "As", "As", "Rh", "Rh", "Rh", "Rh", "Rh", "Rh", "Rh", "Rh", "Rh", "Rh", "As", "As", "As", "As", "As", "As", "As", "As", "As", "As", "Rh", "Rh", "Rh", "Rh", "Rh", "Rh", "Rh", "Rh", "Rh", "Rh", "As", "As", "As", "As", "As"], "cartesian_positions_angstrom": [[-0.699, 9.434, -16.26], [-6.777, 7.696, -16.297], [-1.566, 12.918, -16.241], [0.132, 5.973, -16.239], [1.004, 2.485, -16.228], [-1.278, 1.868, -15.219], [-2.162, 5.286, -15.249], [-4.729, 15.654, -15.207], [-5.83, 9.723, -15.192], [-4.936, 6.416, -15.192], [-2.998, 8.762, -15.195], [1.898, 4.574, -15.126], [0.209, 11.514, -15.17], [1.1, 8.116, -15.11], [-3.824, 12.371, -15.051], [-2.124, 10.848, -14.082], [-8.149, 9.117, -14.067], [-1.287, 7.329, -14.05], [-2.899, 14.441, -14.039], [-0.422, 3.934, -14.04], [2.16, 6.496, -13.654], [-5.618, 11.6, -13.608], [1.366, 10.059, -13.568], [-3.85, 4.938, -13.56], [-4.625, 8.232, -13.532], [-2.374, 6.506, -11.65], [-2.214, 10.783, -11.41], [-7.167, 10.822, -11.442], [-1.47, 2.183, -11.375], [-3.045, 15.08, -11.35], [2.765, 6.474, -11.076], [-6.487, 8.625, -10.044], [-2.134, 4.379, -9.994], [-2.176, 8.594, -9.961], [-2.163, 12.967, -9.958], [2.174, 8.709, -9.848], [-6.526, 12.892, -9.85], [-4.362, 8.622, -8.448], [-4.282, 4.322, -8.444], [-0.017, 8.675, -8.392], [-4.318, 12.866, -8.37], [-8.583, 8.648, -8.365], [-0.043, 4.384, -8.36], [0.0, 2.188, -6.858], [-0.01, 6.529, -6.851], [-0.006, 10.83, -6.876], [-4.323, 6.473, -6.896], [-4.32, 10.731, -6.852], [-4.31, 15.082, -6.881], [-6.478, 6.478, -5.344], [-6.478, 10.797, -5.344], [2.16, 6.478, -5.344], [-2.16, 2.16, -5.344], [-2.16, 6.478, -5.344], [-2.16, 10.797, -5.344], [-6.478, 8.638, -3.818], [-6.478, 12.957, -3.818], [2.16, 8.638, -3.818], [-2.16, 4.319, -3.818], [-2.16, 8.638, -3.818], [-2.16, 12.957, -3.818], [0.0, 12.957, -2.29], [-4.319, 8.638, -2.29], [-4.319, 12.957, -2.29], [-4.319, 17.276, -2.29], [0.0, 4.319, -2.29], [0.0, 8.638, -2.29], [-4.319, 6.478, -0.764], [-4.319, 10.797, -0.764], [-4.319, 15.116, -0.764], [0.0, 2.16, -0.764], [0.0, 6.478, -0.764], [0.0, 10.797, -0.764], [-2.16, 2.16, 0.764], [-2.16, 6.478, 0.764], [-2.16, 10.797, 0.764], [-2.16, 15.116, 0.764], [-6.478, 10.797, 0.764], [2.16, 6.478, 0.764], [-2.16, 4.319, 2.29], [-2.16, 8.638, 2.29], [-2.16, 12.957, 2.29], [-6.478, 8.638, 2.29], [-6.478, 12.957, 2.29], [2.16, 8.638, 2.29], [-4.319, 17.276, 3.818], [0.0, 4.319, 3.818], [0.0, 8.638, 3.818], [0.0, 12.957, 3.818], [-4.319, 8.638, 3.818], [-4.319, 12.957, 3.818], [0.0, 2.16, 5.344], [0.0, 6.478, 5.344], [0.0, 10.797, 5.344], [-4.319, 6.478, 5.344], [-4.319, 10.797, 5.344], [-4.319, 15.116, 5.344], [-2.163, 15.096, 6.874], [-6.474, 10.818, 6.862], [2.166, 6.489, 6.879], [2.154, 10.792, 6.879], [-2.165, 6.474, 6.858], [-2.158, 10.807, 6.876], [-6.438, 8.646, 8.351], [-2.204, 8.63, 8.368], [2.163, 8.64, 8.414], [-2.203, 4.33, 8.391], [-6.468, 12.962, 8.41], [-2.165, 12.949, 8.431], [-0.056, 8.618, 9.881], [-8.572, 8.658, 9.876], [-0.03, 4.358, 9.873], [-4.333, 8.605, 9.946], [-4.323, 12.903, 9.974], [-4.329, 4.4, 9.982], [-4.193, 15.115, 11.414], [-0.087, 10.815, 11.397], [-0.01, 2.221, 11.407], [-0.045, 6.451, 11.459], [-4.326, 10.738, 11.547], [-4.306, 6.514, 11.59], [2.105, 9.992, 12.566], [2.214, 7.183, 12.584], [-6.556, 10.42, 12.973], [-2.095, 7.263, 12.979], [-2.114, 10.168, 13.001], [-6.485, 6.946, 13.119], [-3.462, 4.988, 15.12], [-4.391, 8.389, 15.201], [-5.353, 11.761, 15.213], [2.475, 6.59, 15.197], [1.663, 10.135, 15.21], [-7.784, 9.209, 15.317], [-2.604, 14.46, 15.614], [-0.058, 4.007, 15.607], [-0.998, 7.434, 15.634], [-1.816, 10.927, 15.625], [-3.547, 12.317, 16.726], [0.495, 11.688, 16.668], [1.383, 8.187, 16.68], [-4.624, 6.429, 16.765], [-1.835, 5.347, 16.819], [2.23, 4.711, 16.752], [-4.443, 15.738, 16.744], [-2.66, 8.86, 16.808], [-1.008, 2.005, 16.819], [-5.444, 9.921, 16.847], [-7.338, 11.223, 17.779], [-6.456, 7.833, 17.777], [0.424, 6.058, 17.822], [-0.402, 9.536, 17.844], [-1.275, 13.003, 17.838], [-3.786, 10.431, 18.509], [-4.699, 13.849, 18.471], [3.084, 8.66, 18.433], [-2.131, 3.484, 18.498], [-2.971, 6.944, 18.512], [-2.894, 12.521, 19.565], [-3.761, 15.935, 19.522], [-0.324, 2.12, 19.576], [-1.179, 5.618, 19.604], [-2.02, 9.042, 19.603], [-0.117, 11.45, 19.545], [-5.29, 6.278, 19.587], [-6.134, 9.7, 19.62], [1.636, 4.52, 19.565], [0.77, 8.01, 19.544], [-3.547, 4.892, 20.702], [-4.39, 8.359, 20.702], [-5.244, 11.808, 20.692], [2.521, 6.627, 20.677], [1.648, 10.088, 20.69], [-1.794, 10.96, 21.271], [-2.684, 14.414, 21.262], [-7.866, 9.21, 21.246], [-0.072, 4.022, 21.231], [-0.918, 7.502, 21.277], [-3.562, 12.32, 22.398], [-4.43, 15.795, 22.389], [-0.975, 1.962, 22.38], [-1.83, 5.349, 22.38], [-2.699, 8.859, 22.375], [0.536, 11.594, 22.431], [-4.654, 6.416, 22.384], [-5.5, 9.924, 22.389], [2.285, 4.738, 22.364], [1.422, 8.197, 22.382], [-1.258, 12.972, 23.489], [-6.441, 7.806, 23.479], [-7.304, 11.262, 23.457], [0.495, 6.085, 23.431], [-0.368, 9.54, 23.514]]}}, {"contact_face": "(100)", "contact_strains_percent": [7.0, -4.9], "area_angstrom2": 111.9, "formula": "As102In48Rh50", "electron_barrier_eV": -0.2, "hole_barrier_eV": 0.44, "interface_energy_J_per_m2": 0.88, "k_mesh": [4, 2, 1], "largest_force_eV_per_angstrom": 0.111, "relaxation_settled": true, "thickest_mixed_layer_angstrom": 0.0, "contact_atoms": 110, "contact_atoms_over_3.6_angstrom_from_the_semiconductors": 88, "structure_from_the_learned_potential": {"lattice_angstrom": [[4.319, 8.638, 0.0], [-8.638, 8.638, 0.0], [-2.285, -1.907, 39.916]], "species": ["As", "As", "As", "As", "As", "Rh", "Rh", "Rh", "Rh", "Rh", "Rh", "Rh", "Rh", "Rh", "As", "Rh", "As", "As", "As", "As", "As", "As", "As", "As", "As", "In", "In", "In", "In", "In", "In", "As", "As", "As", "As", "As", "As", "In", "In", "In", "In", "In", "In", "As", "As", "As", "As", "As", "As", "In", "In", "In", "In", "In", "In", "As", "As", "As", "As", "As", "As", "In", "In", "In", "In", "In", "In", "As", "As", "As", "As", "As", "As", "In", "In", "In", "In", "In", "In", "As", "As", "As", "As", "As", "As", "In", "In", "In", "In", "In", "In", "As", "As", "As", "As", "As", "As", "In", "In", "In", "In", "In", "In", "As", "As", "As", "As", "As", "As", "In", "In", "In", "In", "In", "In", "As", "As", "As", "As", "As", "As", "As", "Rh", "As", "As", "As", "Rh", "Rh", "Rh", "Rh", "Rh", "Rh", "Rh", "Rh", "Rh", "As", "As", "As", "As", "As", "As", "As", "As", "As", "As", "Rh", "Rh", "Rh", "Rh", "Rh", "Rh", "Rh", "Rh", "Rh", "Rh", "As", "As", "As", "As", "As", "As", "As", "As", "As", "As", "Rh", "Rh", "Rh", "Rh", "Rh", "Rh", "Rh", "Rh", "Rh", "Rh", "As", "As", "As", "As", "As", "As", "As", "As", "As", "As", "Rh", "Rh", "Rh", "Rh", "Rh", "Rh", "Rh", "Rh", "Rh", "Rh", "As", "As", "As", "As", "As"], "cartesian_positions_angstrom": [[3.774, 8.193, -16.264], [0.368, 6.417, -16.184], [-5.689, 9.893, -16.184], [-3.133, 4.665, -16.196], [-2.285, 11.659, -16.15], [-4.166, 6.74, -15.219], [-6.702, 11.97, -15.151], [-3.285, 13.722, -15.069], [-0.794, 4.481, -15.111], [-0.064, 11.362, -15.08], [-3.416, 9.661, -15.095], [2.593, 6.233, -15.062], [-0.703, 8.435, -15.064], [-6.794, 8.023, -14.943], [-1.937, 6.477, -14.087], [3.535, 8.8, -14.022], [-4.426, 11.733, -14.032], [-2.007, 2.415, -14.065], [-1.0, 13.52, -13.99], [1.275, 7.894, -13.681], [-7.417, 10.125, -13.671], [-1.49, 10.102, -13.561], [1.016, 4.803, -13.513], [-4.746, 8.198, -13.448], [-4.022, 15.256, -13.318], [-6.157, 6.37, -11.53], [-2.637, 6.553, -11.507], [2.367, 6.496, -11.477], [-5.918, 10.681, -11.44], [-2.136, 2.225, -11.472], [-2.863, 10.797, -11.303], [-6.425, 12.916, -9.995], [-2.191, 4.382, -9.988], [-6.445, 8.541, -9.933], [-2.164, 12.93, -9.913], [2.194, 8.704, -9.95], [-2.243, 8.609, -9.907], [0.022, 4.344, -8.455], [-0.015, 8.628, -8.437], [-4.328, 12.991, -8.365], [-8.598, 8.676, -8.397], [0.002, 12.895, -8.382], [-4.359, 8.581, -8.317], [0.004, 2.2, -6.899], [0.005, 6.479, -6.904], [0.002, 10.752, -6.876], [-4.32, 6.411, -6.852], [-4.32, 10.797, -6.878], [-4.324, 15.152, -6.873], [-6.478, 6.478, -5.344], [-6.478, 10.797, -5.344], [2.16, 6.478, -5.344], [-2.16, 2.16, -5.344], [-2.16, 6.478, -5.344], [-2.16, 10.797, -5.344], [-6.478, 8.638, -3.818], [-6.478, 12.957, -3.818], [2.16, 8.638, -3.818], [-2.16, 4.319, -3.818], [-2.16, 8.638, -3.818], [-2.16, 12.957, -3.818], [0.0, 12.957, -2.29], [-4.319, 8.638, -2.29], [-4.319, 12.957, -2.29], [-4.319, 17.276, -2.29], [0.0, 4.319, -2.29], [0.0, 8.638, -2.29], [-4.319, 6.478, -0.764], [-4.319, 10.797, -0.764], [-4.319, 15.116, -0.764], [0.0, 2.16, -0.764], [0.0, 6.478, -0.764], [0.0, 10.797, -0.764], [-2.16, 2.16, 0.764], [-2.16, 6.478, 0.764], [-2.16, 10.797, 0.764], [-2.16, 15.116, 0.764], [-6.478, 10.797, 0.764], [2.16, 6.478, 0.764], [-2.16, 4.319, 2.29], [-2.16, 8.638, 2.29], [-2.16, 12.957, 2.29], [-6.478, 8.638, 2.29], [-6.478, 12.957, 2.29], [2.16, 8.638, 2.29], [-4.319, 17.276, 3.818], [0.0, 4.319, 3.818], [0.0, 8.638, 3.818], [0.0, 12.957, 3.818], [-4.319, 8.638, 3.818], [-4.319, 12.957, 3.818], [0.0, 2.16, 5.344], [0.0, 6.478, 5.344], [0.0, 10.797, 5.344], [-4.319, 6.478, 5.344], [-4.319, 10.797, 5.344], [-4.319, 15.116, 5.344], [-2.125, 15.164, 6.85], [-6.481, 10.805, 6.866], [2.126, 6.522, 6.853], [2.185, 10.774, 6.88], [-2.157, 6.442, 6.9], [-2.184, 10.82, 6.84], [-2.014, 12.977, 8.365], [2.131, 4.343, 8.379], [-2.302, 8.668, 8.38], [-6.565, 8.662, 8.425], [2.098, 8.629, 8.454], [-2.083, 4.257, 8.479], [-4.257, 13.657, 9.522], [-0.137, 9.328, 9.818], [-4.365, 16.524, 9.861], [-4.451, 8.587, 9.992], [0.091, 4.282, 10.054], [0.053, 12.496, 10.042], [-4.942, 6.339, 11.864], [-1.341, 7.997, 11.951], [1.946, 9.652, 12.031], [-4.105, 13.14, 12.098], [1.842, 6.716, 12.158], [-2.502, 4.47, 12.244], [0.73, 3.4, 12.508], [-0.414, 5.758, 12.462], [-4.55, 9.719, 12.485], [-1.081, 11.408, 12.534], [-8.039, 8.065, 12.537], [-3.042, 6.568, 13.487], [-2.11, 13.526, 13.498], [-5.542, 11.83, 13.561], [-0.484, 1.436, 13.629], [-2.311, 9.476, 13.583], [0.446, 8.294, 13.653], [-5.751, 7.807, 13.581], [-4.894, 14.737, 13.653], [1.134, 11.206, 13.688], [-6.789, 9.872, 14.638], [-3.281, 11.565, 14.664], [-4.178, 4.663, 14.681], [2.721, 8.124, 14.733], [-0.699, 6.311, 14.755], [-1.197, 2.955, 15.367], [-3.747, 8.119, 15.274], [2.317, 4.705, 15.32], [-0.306, 9.839, 15.36], [-2.868, 15.047, 15.301], [-0.118, 0.896, 16.423], [-2.679, 6.068, 16.369], [-5.314, 11.255, 16.385], [0.756, 7.77, 16.441], [-1.879, 12.971, 16.363], [0.064, 4.839, 16.429], [-2.564, 10.055, 16.425], [-5.102, 15.262, 16.461], [0.87, 11.794, 16.464], [-6.006, 8.356, 16.396], [1.088, 2.802, 17.491], [-1.518, 7.986, 17.486], [-4.118, 13.172, 17.474], [1.941, 9.723, 17.491], [-4.971, 6.267, 17.458], [-1.939, 4.529, 18.128], [-4.54, 9.711, 18.102], [1.524, 6.246, 18.154], [-1.098, 11.446, 18.123], [-3.659, 16.626, 18.13], [-0.38, 1.417, 19.206], [-2.976, 6.602, 19.188], [-5.553, 11.787, 19.195], [0.48, 8.332, 19.203], [-2.104, 13.524, 19.17], [0.337, 4.317, 19.233], [-2.274, 9.506, 19.215], [-4.852, 14.687, 19.245], [1.191, 11.237, 19.226], [-5.718, 7.777, 19.198], [-6.75, 9.849, 20.283], [-0.724, 6.396, 20.282], [-3.306, 11.576, 20.292], [2.738, 8.118, 20.296], [-4.179, 4.656, 20.278], [-1.152, 2.925, 20.943], [-3.733, 8.108, 20.937], [2.304, 4.657, 20.935], [-0.296, 9.838, 20.933], [-2.878, 15.016, 20.936], [-0.093, 0.862, 21.978], [-2.731, 6.016, 22.001], [-5.305, 11.237, 22.001], [0.71, 7.794, 22.014], [-1.855, 12.925, 21.942], [0.031, 4.871, 22.013], [-2.544, 10.026, 22.011], [-5.176, 15.224, 22.064], [0.895, 11.743, 22.003], [-5.991, 8.311, 22.004], [1.087, 2.807, 23.103], [-1.552, 7.934, 23.1], [-4.13, 13.175, 23.133], [1.979, 9.689, 23.06], [-4.968, 6.232, 23.053]]}, "structure_relaxed_in_r2scan": {"lattice_angstrom": [[4.319, 8.638, 0.0], [-8.638, 8.638, 0.0], [-2.258, -1.933, 39.972]], "species": ["As", "As", "As", "As", "As", "Rh", "Rh", "Rh", "Rh", "Rh", "Rh", "Rh", "Rh", "Rh", "As", "Rh", "As", "As", "As", "As", "As", "As", "As", "As", "As", "In", "In", "In", "In", "In", "In", "As", "As", "As", "As", "As", "As", "In", "In", "In", "In", "In", "In", "As", "As", "As", "As", "As", "As", "In", "In", "In", "In", "In", "In", "As", "As", "As", "As", "As", "As", "In", "In", "In", "In", "In", "In", "As", "As", "As", "As", "As", "As", "In", "In", "In", "In", "In", "In", "As", "As", "As", "As", "As", "As", "In", "In", "In", "In", "In", "In", "As", "As", "As", "As", "As", "As", "In", "In", "In", "In", "In", "In", "As", "As", "As", "As", "As", "As", "In", "In", "In", "In", "In", "In", "As", "As", "As", "As", "As", "As", "As", "Rh", "As", "As", "As", "Rh", "Rh", "Rh", "Rh", "Rh", "Rh", "Rh", "Rh", "Rh", "As", "As", "As", "As", "As", "As", "As", "As", "As", "As", "Rh", "Rh", "Rh", "Rh", "Rh", "Rh", "Rh", "Rh", "Rh", "Rh", "As", "As", "As", "As", "As", "As", "As", "As", "As", "As", "Rh", "Rh", "Rh", "Rh", "Rh", "Rh", "Rh", "Rh", "Rh", "Rh", "As", "As", "As", "As", "As", "As", "As", "As", "As", "As", "Rh", "Rh", "Rh", "Rh", "Rh", "Rh", "Rh", "Rh", "Rh", "Rh", "As", "As", "As", "As", "As"], "cartesian_positions_angstrom": [[3.751, 8.236, -16.231], [0.312, 6.482, -16.183], [-5.73, 9.964, -16.196], [-3.161, 4.703, -16.141], [-2.309, 11.736, -16.16], [-4.18, 6.827, -15.209], [-6.767, 12.013, -15.22], [-3.321, 13.812, -15.142], [-0.826, 4.54, -15.134], [-0.094, 11.382, -15.124], [-3.444, 9.768, -15.185], [2.539, 6.281, -15.219], [-0.775, 8.49, -15.11], [-6.884, 8.063, -15.101], [-1.984, 6.528, -14.04], [3.478, 8.878, -14.01], [-4.482, 11.853, -14.091], [-2.048, 2.454, -14.056], [-1.035, 13.549, -14.054], [1.257, 7.918, -13.714], [-7.407, 10.166, -13.666], [-1.543, 10.143, -13.575], [1.055, 4.873, -13.566], [-4.864, 8.391, -13.544], [-3.862, 15.285, -13.264], [-5.983, 6.396, -11.493], [-2.928, 6.466, -11.45], [2.482, 6.509, -11.537], [-5.798, 10.625, -11.431], [-2.148, 2.24, -11.436], [-2.876, 10.678, -11.209], [-6.407, 12.91, -10.041], [-2.142, 4.375, -9.938], [-6.441, 8.539, -9.896], [-2.153, 12.9, -9.943], [2.212, 8.673, -9.955], [-2.164, 8.509, -9.889], [0.083, 4.321, -8.463], [0.024, 8.593, -8.414], [-4.313, 12.973, -8.401], [-8.591, 8.672, -8.383], [-0.0, 12.865, -8.401], [-4.313, 8.572, -8.327], [0.007, 2.194, -6.879], [0.016, 6.445, -6.884], [0.006, 10.736, -6.866], [-4.319, 6.395, -6.851], [-4.316, 10.793, -6.87], [-4.323, 15.132, -6.873], [-6.478, 6.478, -5.344], [-6.478, 10.797, -5.344], [2.16, 6.478, -5.344], [-2.16, 2.16, -5.344], [-2.16, 6.478, -5.344], [-2.16, 10.797, -5.344], [-6.478, 8.638, -3.818], [-6.478, 12.957, -3.818], [2.16, 8.638, -3.818], [-2.16, 4.319, -3.818], [-2.16, 8.638, -3.818], [-2.16, 12.957, -3.818], [0.0, 12.957, -2.29], [-4.319, 8.638, -2.29], [-4.319, 12.957, -2.29], [-4.319, 17.276, -2.29], [0.0, 4.319, -2.29], [0.0, 8.638, -2.29], [-4.319, 6.478, -0.764], [-4.319, 10.797, -0.764], [-4.319, 15.116, -0.764], [0.0, 2.16, -0.764], [0.0, 6.478, -0.764], [0.0, 10.797, -0.764], [-2.16, 2.16, 0.764], [-2.16, 6.478, 0.764], [-2.16, 10.797, 0.764], [-2.16, 15.116, 0.764], [-6.478, 10.797, 0.764], [2.16, 6.478, 0.764], [-2.16, 4.319, 2.29], [-2.16, 8.638, 2.29], [-2.16, 12.957, 2.29], [-6.478, 8.638, 2.29], [-6.478, 12.957, 2.29], [2.16, 8.638, 2.29], [-4.319, 17.276, 3.818], [0.0, 4.319, 3.818], [0.0, 8.638, 3.818], [0.0, 12.957, 3.818], [-4.319, 8.638, 3.818], [-4.319, 12.957, 3.818], [0.0, 2.16, 5.344], [0.0, 6.478, 5.344], [0.0, 10.797, 5.344], [-4.319, 6.478, 5.344], [-4.319, 10.797, 5.344], [-4.319, 15.116, 5.344], [-2.123, 15.163, 6.876], [-6.479, 10.786, 6.868], [2.128, 6.517, 6.856], [2.192, 10.763, 6.882], [-2.154, 6.455, 6.904], [-2.19, 10.82, 6.857], [-1.981, 12.975, 8.386], [2.164, 4.328, 8.363], [-2.267, 8.66, 8.387], [-6.557, 8.671, 8.457], [2.113, 8.622, 8.446], [-2.046, 4.27, 8.459], [-4.23, 13.646, 9.529], [-0.091, 9.361, 9.789], [-4.38, 16.478, 9.858], [-4.412, 8.514, 9.989], [0.128, 4.234, 10.039], [0.116, 12.322, 9.987], [-4.94, 6.386, 11.866], [-1.247, 8.011, 11.921], [1.94, 9.626, 12.054], [-4.122, 13.126, 12.105], [1.848, 6.735, 12.143], [-2.548, 4.462, 12.223], [0.713, 3.373, 12.518], [-0.424, 5.688, 12.437], [-4.534, 9.714, 12.46], [-1.111, 11.428, 12.548], [-8.049, 8.054, 12.551], [-3.067, 6.558, 13.543], [-2.158, 13.518, 13.576], [-5.566, 11.83, 13.594], [-0.522, 1.399, 13.678], [-2.315, 9.44, 13.588], [0.411, 8.274, 13.721], [-5.754, 7.81, 13.594], [-4.874, 14.732, 13.676], [1.123, 11.208, 13.705], [-6.814, 9.879, 14.616], [-3.288, 11.555, 14.623], [-4.212, 4.652, 14.647], [2.682, 8.09, 14.708], [-0.745, 6.297, 14.716], [-1.228, 2.955, 15.381], [-3.784, 8.12, 15.29], [2.296, 4.705, 15.345], [-0.341, 9.846, 15.374], [-2.894, 15.06, 15.334], [-0.124, 0.91, 16.458], [-2.712, 6.073, 16.404], [-5.358, 11.256, 16.417], [0.756, 7.791, 16.486], [-1.876, 12.991, 16.421], [0.018, 4.868, 16.426], [-2.611, 10.061, 16.422], [-5.122, 15.265, 16.473], [0.835, 11.788, 16.487], [-6.037, 8.38, 16.412], [1.065, 2.817, 17.484], [-1.538, 7.994, 17.473], [-4.134, 13.173, 17.472], [1.928, 9.74, 17.492], [-4.984, 6.283, 17.464], [-1.966, 4.535, 18.143], [-4.555, 9.718, 18.122], [1.52, 6.259, 18.173], [-1.114, 11.446, 18.153], [-3.672, 16.637, 18.151], [-0.402, 1.434, 19.221], [-3.01, 6.601, 19.214], [-5.57, 11.801, 19.233], [0.46, 8.334, 19.247], [-2.122, 13.524, 19.222], [0.32, 4.335, 19.211], [-2.281, 9.501, 19.204], [-4.857, 14.697, 19.24], [1.178, 11.236, 19.242], [-5.741, 7.778, 19.207], [-6.758, 9.863, 20.282], [-0.751, 6.408, 20.288], [-3.31, 11.575, 20.307], [2.731, 8.14, 20.304], [-4.196, 4.658, 20.303], [-1.165, 2.939, 20.966], [-3.737, 8.116, 20.972], [2.299, 4.67, 20.962], [-0.298, 9.841, 20.974], [-2.885, 15.014, 20.973], [-0.09, 0.886, 21.964], [-2.751, 6.022, 22.02], [-5.281, 11.245, 22.005], [0.733, 7.774, 22.057], [-1.836, 12.907, 22.0], [0.027, 4.884, 21.976], [-2.535, 10.034, 22.025], [-5.16, 15.247, 22.022], [0.896, 11.75, 22.025], [-6.014, 8.318, 21.982], [1.097, 2.815, 23.092], [-1.553, 7.944, 23.11], [-4.101, 13.197, 23.124], [1.974, 9.704, 23.087], [-4.984, 6.242, 23.092]]}}], "notes_on_the_results": {"notes": ["at electron barriers under 0.11 eV the Fermi level is inside r²SCAN's own conduction band, whose electrons may hold the barrier up", "the search could add or remove atoms at the chemical potentials given, as if from a reservoir, and the interface energy includes what that gained; had the two crystals been their only source, with pure elements left over, the same cells would give 0.93 J/m², or less if those elements reacted in turn"]}, "run_times": ["structure search with the learned potential PET-MAD, 4 runs (192 to 223 atoms): 1,051 to 1,261 s each on 16 vCPUs (AMD EPYC).", "r²SCAN relaxation in our DFT code, 3 runs (192 to 200 atoms): 182 to 710 s each on 60 vCPUs (AMD EPYC, Intel Xeon).", "r²SCAN single point in our DFT code (200 atoms): 521 s on 60 vCPUs (AMD EPYC).", "r²SCAN single point in our DFT code, 2 runs (192 to 200 atoms): 166 to 186 s each on 60 vCPUs (AMD EPYC)."]}